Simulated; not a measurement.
{"formula": "Sc3Cu4Ge4", "space_group": "Immm", "property": "surface energy and work function", "of": {"face": "(1 2 1)", "termination": "Cu, with Ge at 0.17 Å beneath it as cut"}, "method": {"name": "r²SCAN on a slab", "program": "dft", "known_error": "In our r²SCAN tests, work functions were 0.2 eV too low on average and up to 0.7 (37 faces of 16 crystals), and five elements' mean surface energies within 21% of measurement; compounds' are untested."}, "notes": ["The surface stress is rough: in our test on one face of a metal, it went from 0.8 to 1.9 N/m with the mesh and the thickness.", "The cut breaks 14.3 Sc–Cu (2.89 to 3.29 Å), 11.5 Sc–Ge (2.83 to 2.91 Å), 8.6 Cu–Ge (2.44 to 2.48 Å), 5.7 Sc–Sc (3.67 Å), 2.9 Cu–Cu (2.52 Å) and 1.4 Ge–Ge (2.51 Å) bonds per nm², for the two new faces together.", "The slab is bare and stoichiometric. A learned potential (PET-OMat) chose its cut and starting positions, from which r²SCAN relaxed it. A reconstruction may have been missed, and no other thickness was tried."], "values": {"surface_energy_J_per_m2": 1.31, "work_function_eV": 4.33, "tensile_surface_stress_averaged_over_directions_N_per_m": 1.3, "outer_atoms_move_out_from_slab_middle_A": {"Cu": -0.23}}, "structure": {"cell": {"a": 4.002, "b": 6.508, "c": 13.292}, "sites": [["Sc", "2a", 0, 0, 0], ["Sc", "4j", 0.5, 0, 0.3727], ["Cu", "8l", 0, 0.3064, 0.3281], ["Ge", "4h", 0, 0.1932, 0.5], ["Ge", "4i", 0, 0, 0.2169]], "relaxed_in": "r²SCAN", "starting_structure": "a calculated one from the Materials Project", "slab": {"atoms": 55, "thickness_A": 12.4, "surface_cell": {"a": 7.67, "b": 9.53, "gamma": 107.2}}}, "ground_state": {"method": "r²SCAN", "program": "dft", "energy_above_hull_meV_per_atom": 0, "magnetic_order": "none"}, "run_times": {"this_property": ["The learned potential PET-OMat, first guess at the structure, which DFT may not use (11 atoms): 9 s on 4 vCPUs (Intel Xeon).", "The learned potential PET-OMat, screening and relaxations of candidate slabs, 3 runs (at most 112 atoms): from 72 s (1 face) to 4.0 min (13 faces) on 16 vCPUs, summing to 6.7 min.", "r²SCAN relaxation in a fixed cell, 4 runs (cell with vacuum): from 37 s (22 atoms, 54 k-points, 5 steps) to 2.0 min (55 atoms, 20 k-points, 6 steps) on 16 vCPUs (AMD EPYC), summing to 4.9 min.", "r²SCAN single point, 7 runs: from 29 s (11 atoms, 1,260 k-points) to 2.0 min (44 atoms, 63 k-points, cell with vacuum) on 16 vCPUs (AMD EPYC), summing to 9.1 min.", "r²SCAN single point (11 atoms, 1,296 k-points): 91 s on 4 vCPUs (Intel Xeon 6975P-C).", "Together these used 5.6 vCPU-hours.", "These runs were for 4 cuts of its faces together."]}}